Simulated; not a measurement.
{"property": "migration barrier of a dopant or an impurity", "host": "Ru", "host_structure": "hcp", "guest": "Zr", "defect": "Zr on a site of Ru, paired with a vacancy of Ru", "definition": "The highest point of the lowest path that was found on which the guest can travel without end in at least one direction, counted from the defect's lowest form (a form is a relaxed local minimum). As for diffusion in equilibrium, the path needn't pass through that form, though a guest that starts there has to get out of it first. Only paths on which the vacancy stays within 3.8 Å of the guest's site count, so the path has any way that the vacancy needs round the guest as well as their exchange. It leaves out the energy to form the vacancy.", "method": "Plane-wave PAW DFT in our DFT code, on the host's r²SCAN lattice, with the supercell fixed and all atoms free. Forms were relaxed from many starts and joined by climbing-image elastic bands, in r²SCAN at 420 eV, in 96 sites with 2×2×2 k-points. In all it took 8 relaxations and 16 bands in r²SCAN. r²SCAN's barrier is from single points on the deciding structures, at 520 eV with 4×4×4 k-points. It has no spin polarisation. There is no zero-point, thermal, spin–orbit or added dispersion term.", "known_errors": "r²SCAN missed 10 measured activation energies of solutes in Cu and Al by 0.23 eV on average (at worst 0.56 too low). No other host was checked. The search can miss a lower form or path. A second one, with other random starts and twice the effort, moved 3 of 97 barriers by over 0.1 eV. VASP, on the same structures, came within 0.02 eV of 18 r²SCAN barriers of closed-shell defects in hosts with a gap, on average, and 0.11 at worst.", "migration_barrier_eV": {"r2SCAN": 2.58}, "r2SCAN_barrier_is_for_travel": "in all three dimensions", "highest_hop_in_which_the_guest_moves": {"top_over_the_lowest_form_eV": {"r2SCAN": 0.43}, "top_over_its_own_lower_end_in_r2SCAN_as_relaxed_eV": 0.48}, "diffusion_by_thermal_vacancies": {"about": "The activation energy is the formation energy, less the binding (positive if they attract), plus the migration barrier, all in r²SCAN.", "r2SCAN_vacancy_formation_eV": 2.89, "r2SCAN_binding_of_the_lowest_pair_eV": 0.49, "r2SCAN_activation_energy_eV": 4.98}, "directions": {"about": "These are r²SCAN's as relaxed, and those by extent count from form A. Directions and planes are in the conventional cell, and stand for their equivalents, which together may span more dimensions than one path does. All but the lowest had a lighter search, and so are upper bounds.", "r2SCAN_barriers_by_extent_of_travel_eV": {"in all three dimensions": 2.54}}, "path": {"about": "Structures and energies here are r²SCAN's as relaxed, before the final single points, and energies count from form A. A letter stands for all of a form's copies by symmetry, and a hop may be taken either way. Up to five of the lowest forms are listed, with those on the path. Other atoms than those named may lie well off their sites.", "forms": {"A": {"r2SCAN_energy_eV": 0.0, "is": "Zr on a site of Ru, with a site of Ru empty 2.6 Å from its own. Nearest to the guest are 11 Ru at 2.63 to 2.90 Å."}, "B": {"r2SCAN_energy_eV": 0.13, "is": "Zr on a site of Ru, with a site of Ru empty 2.7 Å from its own. Nearest to the guest are 11 Ru at 2.66 to 2.97 Å."}, "C": {"r2SCAN_energy_eV": 0.52, "is": "Zr on a site of Ru, with a site of Ru empty 3.8 Å from its own. Nearest to the guest are 12 Ru at 2.70 to 2.78 Å."}}, "hops": [{"hop": 1, "between": ["A", "C"], "largest_moves": "Ru by 2.7 Å", "r2SCAN_energies_along_it_eV": [0.0, 0.76, 1.92, 2.54, 2.2, 1.62, 0.96, 0.52], "is_the_highest": true}, {"hop": 2, "between": ["A", "A"], "largest_moves": "Zr by 2.1 Å", "r2SCAN_energies_along_it_eV": [0.0, 0.26, 0.48, 0.44, 0.19, 0.0]}], "a_sequence_of_hops_that_repeats": [1, 1, 2], "at_the_highest_saddle": "Nearest to the guest are 12 Ru at 2.66 to 2.83 Å."}, "r2SCAN_as_relaxed_by_sites_in_the_supercell_eV": {"96": 2.54}, "structures": {"about": "The cells are the host's r²SCAN ones. The atoms are those within 4.5 Å of the guest, in Å from it, as r²SCAN relaxed them. The saddle needn't lie beside the lowest form.", "space_group": "P6_3/mmc (194)", "conventional_cell_ang": [[2.704, 0.0, 0.0], [-1.352, 2.342, 0.0], [0.0, 0.0, 4.261]], "supercell_ang": [[10.817, 0.0, 0.0], [-5.408, 9.368, 0.0], [0.0, 0.0, 12.784]], "lowest_form": ["Zr 0.00 0.00 0.00", "Ru -1.59 -0.71 1.97", "Ru -0.18 1.73 1.97", "Ru 1.26 -2.33 -0.28", "Ru 2.65 0.07 -0.28", "Ru -1.51 -2.32 -0.24", "Ru 1.25 2.47 -0.24", "Ru 1.24 -0.72 -2.41", "Ru -1.51 2.45 -0.24", "Ru -2.87 0.08 -0.24", "Ru -1.49 -0.70 -2.38", "Ru -0.14 1.65 -2.38", "Ru -0.14 -3.01 1.88", "Ru 2.53 1.63 1.88", "Ru -2.84 1.64 1.89", "Ru 2.56 1.64 -2.37", "Ru -0.14 -3.03 -2.37", "Ru -0.13 0.07 4.01", "Ru -2.84 1.64 -2.37", "Ru 2.55 -3.03 1.90", "Ru 3.90 -0.69 1.90", "Ru -0.13 0.08 -4.48"], "highest_saddle": ["Zr 0.00 0.00 0.00", "Ru -1.45 -0.73 2.11", "Ru 1.36 -2.32 -0.10", "Ru -1.41 -2.35 -0.08", "Ru 1.36 -0.74 -2.27", "Ru -0.19 1.75 2.11", "Ru -1.40 -0.74 -2.25", "Ru -0.03 1.64 -2.23", "Ru -2.78 0.06 -0.09", "Ru 2.78 0.06 -0.17", "Ru 1.39 2.41 -0.02", "Ru 1.83 0.44 2.08", "Ru -1.43 2.44 -0.09", "Ru -0.06 -3.08 2.04", "Ru -0.03 -3.06 -2.21", "Ru -2.78 1.62 2.05", "Ru 2.67 1.61 -2.21", "Ru -2.73 1.61 -2.22", "Ru 0.00 0.06 4.15", "Ru -0.02 0.06 -4.33"]}, "warnings_in_any_run_including_those_set_aside": {"cutoff_below_recommended": "The cutoff of 420 eV is below the recommended 500 eV.", "neb_end_point": "The last end point has a residual force of 0.171 eV/Å, so the barrier from this end point is underestimated."}, "run_times": ["a stretch of the search, which is many r²SCAN relaxations and elastic bands, in our DFT code, 2 runs (95 atoms): 4,484 to 6,181 s each on 16 vCPUs (AMD EPYC).", "r²SCAN single point, at the higher cutoff and on the finer mesh, in our DFT code, 6 runs (95 atoms): 259 to 333 s each on 16 vCPUs (AMD EPYC).", "r²SCAN relaxation and single point of a cell without the pair, in our DFT code, 3 runs (95 to 96 atoms): 349 to 471 s each on 16 vCPUs (AMD EPYC)."]}